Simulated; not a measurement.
{"material": "monolayer HfSe₂ on Ag(100)", "family": "contacts to monolayer semiconductors", "design": {"channel": "HfSe2", "contact": "Ag", "face": "(100)"}, "system": "monolayer HfSe₂ on Ag(100)", "channel": "HfSe₂", "contact": "Ag", "contact_structure": "fcc", "contact_face": "(100)", "method": "One unstrained sheet on a slab of the contact, relaxed in r²SCAN+rVV10 by our DFT code, with 0.1 eV of Gaussian smearing, from a structure that the learned potential PET-MAD had chosen and relaxed. The Fermi level and the electrostatic potential are from r²SCAN+rVV10 single points in our DFT code. The work of separation is from r²SCAN+rVV10 single points on the whole and its two parts, in our DFT code. The free sheet's HSE06 band edges, from our DFT code, with corrections for spin–orbit coupling and the k-mesh from r²SCAN+rVV10 in VASP 6.6.1 (our patched build), are placed by the electrostatic potential at the sheet's innermost atoms. The values are the cells' weighted mean. The sheet can shift the work function even of this contact's underside, so that is taken from a single point on each bare slab, with the contact's atoms left in place, in r²SCAN+rVV10 in our DFT code. The change in the vacuum level is counted from that bare underside too, so it includes any change that the sheet makes by moving the contact's top atoms.", "check_against_measurements": {"summary": "Against published spectra of 18 monolayers on clean conductors (such as those of Bruix et al.), hole barriers were 0.20 eV off (root mean square, and 0.64 at worst), and the change from one channel to another 0.13 eV off, while three monolayer transistors' electron barriers (Xing et al. and Liu et al.) were 0.16 to 0.63 eV under the calculated ones. The change from one contact to another is much less sure: in those spectra it was 0.23 eV off, no better than predicting no change (0.20), and in devices, mostly of thicker flakes that were calculated as one sheet, it was 0.34 eV off against 0.42, a gain that rests on one laboratory's series, with only 5 of 14 large calculated changes measured at half their size or more. One more measured contact gave no result, as its relaxation didn't settle. A later comparison, with one spectrum each of MoSSe, WSSe, PtTe₂, phosphorene, arsenene and PbI₂ (such as that of Sakano et al.), was worse: their hole barriers were 0.38 eV off (0.73 for phosphorene), and a change of channel 0.41 eV, against 0.73 for predicting none. Beyond those, only the dichalcogenides of Mo and W, PtSe₂, InSe and GaSe were compared. The other properties, the metallic compounds and most of the other contacts weren't.", "properties": {"electron barrier": {"bar": "missed, with an error of 0.23 eV in a change of contact in spectra, against 0.20 for predicting no change, though it met the bar in devices and, over all the spectra, for a change of channel", "least_change_taken_as_resolved": "0.45 eV"}, "hole barrier": {"bar": "missed, with an error of 0.23 eV in a change of contact in spectra, against 0.20 for predicting no change, though it met the bar in devices and, over all the spectra, for a change of channel", "least_change_taken_as_resolved": "0.45 eV"}}, "failed": {"a barrier's change between two contacts, against spectra": "an error in a change of 0.23 eV, against a bar of 0.40 and 0.20 for predicting no change, though it beat that against devices"}}, "limits": "This is an ideal, clean and static contact to an undoped sheet, unlike a metal that is evaporated straight onto one. The free sheet's edges are moved rigidly, which leaves out the contact's screening of the gap and the mixing of their states. Barriers read from transistors can be far lower. Only pure Fe, Co and Ni have spin, and no charge density wave is looked for, though a contact's free top layer can relax into one. A thin slab's work function and the change in its vacuum level swing with its thickness, and the sheet can settle differently on each slab. Here the two slabs' changes are 0.13 eV apart (3.0% of the work function).", "caution": "Some of these results are doubtful; see the notes after them.", "definitions": "The electron barrier is the sheet's conduction edge less the Fermi level, and the hole barrier the Fermi level less its valence edge. The spacing is between the two facing planes of atoms. The work of separation parts the two without letting either relax.", "free_sheet": {"structure": "1T", "lattice_A": [3.754, 3.754], "ionisation_energy_eV": 5.908, "electron_affinity_eV": 4.772}, "values": {"electron_barrier_eV": null, "hole_barrier_eV": null, "work_function_of_slab_underside_eV": 4.254, "vacuum_level_change_on_adding_sheet_eV": 0.59, "rigid_work_of_separation_J_per_m2": 0.75, "spacing_between_outer_planes_A": 2.592}, "cells": [{"contact_thickness": "5 planes", "contact_strains": [0.0214, -0.0111], "area_A2": 134.28, "weight": 0.5, "values": {"electron_barrier_eV": null, "hole_barrier_eV": null, "work_function_of_slab_underside_eV": 4.207, "vacuum_level_change_on_adding_sheet_eV": 0.654, "rigid_work_of_separation_J_per_m2": 0.745, "spacing_between_outer_planes_A": 2.6}, "largest_force_eV_per_A": 0.016, "structure_from_learned_potential": {"cell_A": [[-0.0, 6.503, 0.0], [-20.65, -3.251, 0.0], [0.0, 0.0, 27.982]], "symbols": ["Hf", "Se", "Se", "Hf", "Se", "Se", "Hf", "Se", "Se", "Hf", "Se", "Se", "Hf", "Se", "Se", "Hf", "Se", "Se", "Hf", "Se", "Se", "Hf", "Se", "Se", "Hf", "Se", "Se", "Hf", "Se", "Se", "Hf", "Se", "Se", "Ag", "Ag", "Ag", "Ag", "Ag", "Ag", "Ag", "Ag", "Ag", "Ag", "Ag", "Ag", "Ag", "Ag", "Ag", "Ag", "Ag", "Ag", "Ag", "Ag", "Ag", "Ag", "Ag", "Ag", "Ag", "Ag", "Ag", "Ag", "Ag", "Ag", "Ag", "Ag", "Ag", "Ag", "Ag", "Ag", "Ag", "Ag", "Ag", "Ag", "Ag", "Ag", "Ag", "Ag", "Ag", "Ag", "Ag", "Ag", "Ag", "Ag", "Ag", "Ag", "Ag", "Ag", "Ag", "Ag", "Ag", "Ag", "Ag", "Ag", "Ag", "Ag", "Ag", "Ag", "Ag", "Ag", "Ag", "Ag", "Ag", "Ag", "Ag", "Ag", "Ag", "Ag", "Ag", "Ag", "Ag", "Ag", "Ag", "Ag"], "positions_A": [[-29.963, 3.859, 19.415], [-29.988, 6.026, 20.953], [-28.083, 4.934, 17.812], [-26.228, 3.843, 19.432], [-26.223, 6.008, 20.982], [-24.345, 4.929, 17.854], [-28.091, 7.096, 19.43], [-28.104, 9.266, 20.972], [-26.217, 8.177, 17.829], [-22.469, 3.838, 19.435], [-22.438, 6.018, 20.956], [-20.629, 4.914, 17.767], [-24.352, 7.097, 19.444], [-24.34, 9.267, 20.98], [-22.494, 8.183, 17.822], [-18.707, 3.844, 19.325], [-18.683, 6.006, 20.876], [-16.826, 4.938, 17.724], [-20.589, 7.084, 19.37], [-20.546, 9.255, 20.912], [-18.721, 8.164, 17.739], [-14.934, 3.855, 19.327], [-14.951, 6.019, 20.871], [-13.043, 4.933, 17.729], [-16.819, 7.106, 19.328], [-16.82, 9.275, 20.861], [-14.938, 8.194, 17.72], [-11.193, 3.86, 19.379], [-11.217, 6.025, 20.922], [-9.296, 4.942, 17.818], [-13.063, 7.103, 19.342], [-13.087, 9.267, 20.891], [-11.164, 8.188, 17.782], [-2.576, 5.286, 15.17], [-1.288, 2.65, 15.174], [0.0, 0.017, 15.163], [-5.156, 4.068, 15.176], [-3.87, 1.423, 15.161], [-7.74, 2.839, 15.182], [-6.45, 0.203, 15.189], [-11.616, 4.265, 15.18], [-10.318, 1.624, 15.158], [-9.028, -1.017, 15.156], [-14.197, 3.042, 15.172], [-12.904, 0.401, 15.179], [-16.779, 1.828, 15.172], [-15.488, -0.818, 15.154], [-19.364, 0.62, 15.164], [-18.07, -2.025, 15.167], [-1.936, 0.711, 13.158], [-0.645, 4.572, 13.158], [-20.004, -1.321, 13.158], [-4.517, -0.508, 13.158], [-3.226, 3.353, 13.158], [-7.098, 4.776, 13.158], [-5.808, 2.134, 13.158], [-10.97, -0.305, 13.158], [-9.68, 3.556, 13.158], [-8.389, 0.914, 13.158], [-13.551, -1.524, 13.158], [-12.261, 2.337, 13.158], [-16.132, 3.76, 13.158], [-14.842, 1.118, 13.158], [-18.714, 2.54, 13.158], [-17.423, -0.102, 13.158], [-1.291, 2.642, 11.085], [0.0, 0.0, 11.085], [-19.359, 0.61, 11.085], [-3.872, 1.422, 11.085], [-2.581, 5.284, 11.085], [-6.453, 0.203, 11.085], [-5.162, 4.064, 11.085], [-10.325, 1.626, 11.085], [-9.034, -1.016, 11.085], [-7.744, 2.845, 11.085], [-12.906, 0.406, 11.085], [-11.615, 4.268, 11.085], [-15.487, -0.813, 11.085], [-14.197, 3.048, 11.085], [-18.068, -2.032, 11.085], [-16.778, 1.829, 11.085], [-0.645, 4.572, 9.013], [-20.004, -1.321, 9.013], [-18.714, 2.54, 9.013], [-3.226, 3.353, 9.013], [-1.936, 0.711, 9.013], [-5.808, 2.134, 9.013], [-4.517, -0.508, 9.013], [-9.68, 3.556, 9.013], [-8.389, 0.914, 9.013], [-7.098, 4.776, 9.013], [-12.261, 2.337, 9.013], [-10.97, -0.305, 9.013], [-14.842, 1.118, 9.013], [-13.551, -1.524, 9.013], [-17.423, -0.102, 9.013], [-16.132, 3.76, 9.013], [0.0, 0.0, 7.0], [-19.359, 0.61, 7.0], [-18.068, -2.032, 7.0], [-2.581, 5.284, 7.0], [-1.291, 2.642, 7.0], [-5.162, 4.064, 7.0], [-3.872, 1.422, 7.0], [-9.034, -1.016, 7.0], [-7.744, 2.845, 7.0], [-6.453, 0.203, 7.0], [-11.615, 4.268, 7.0], [-10.325, 1.626, 7.0], [-14.197, 3.048, 7.0], [-12.906, 0.406, 7.0], [-16.778, 1.829, 7.0], [-15.487, -0.813, 7.0]]}, "structure_after_dft": {"cell_A": [[-0.0, 6.503, 0.0], [-20.65, -3.251, 0.0], [0.0, 0.0, 27.982]], "symbols": ["Hf", "Se", "Se", "Hf", "Se", "Se", "Hf", "Se", "Se", "Hf", "Se", "Se", "Hf", "Se", "Se", "Hf", "Se", "Se", "Hf", "Se", "Se", "Hf", "Se", "Se", "Hf", "Se", "Se", "Hf", "Se", "Se", "Hf", "Se", "Se", "Ag", "Ag", "Ag", "Ag", "Ag", "Ag", "Ag", "Ag", "Ag", "Ag", "Ag", "Ag", "Ag", "Ag", "Ag", "Ag", "Ag", "Ag", "Ag", "Ag", "Ag", "Ag", "Ag", "Ag", "Ag", "Ag", "Ag", "Ag", "Ag", "Ag", "Ag", "Ag", "Ag", "Ag", "Ag", "Ag", "Ag", "Ag", "Ag", "Ag", "Ag", "Ag", "Ag", "Ag", "Ag", "Ag", "Ag", "Ag", "Ag", "Ag", "Ag", "Ag", "Ag", "Ag", "Ag", "Ag", "Ag", "Ag", "Ag", "Ag", "Ag", "Ag", "Ag", "Ag", "Ag", "Ag", "Ag", "Ag", "Ag", "Ag", "Ag", "Ag", "Ag", "Ag", "Ag", "Ag", "Ag", "Ag", "Ag", "Ag"], "positions_A": [[-29.964, 3.858, 19.393], [-29.987, 6.028, 20.925], [-28.087, 4.938, 17.787], [-26.219, 3.85, 19.395], [-26.219, 6.007, 20.947], [-24.349, 4.93, 17.812], [-28.091, 7.102, 19.403], [-28.096, 9.269, 20.939], [-26.218, 8.173, 17.8], [-22.471, 3.836, 19.392], [-22.435, 6.014, 20.91], [-20.638, 4.91, 17.717], [-24.349, 7.096, 19.408], [-24.338, 9.264, 20.941], [-22.501, 8.182, 17.78], [-18.708, 3.84, 19.276], [-18.687, 5.999, 20.823], [-16.82, 4.939, 17.675], [-20.588, 7.083, 19.322], [-20.546, 9.251, 20.86], [-18.723, 8.163, 17.69], [-14.935, 3.848, 19.28], [-14.95, 6.017, 20.814], [-13.03, 4.935, 17.69], [-16.822, 7.099, 19.281], [-16.824, 9.269, 20.807], [-14.932, 8.195, 17.671], [-11.185, 3.862, 19.346], [-11.224, 6.024, 20.888], [-9.287, 4.951, 17.79], [-13.056, 7.107, 19.295], [-13.089, 9.266, 20.844], [-11.149, 8.196, 17.75], [-2.568, 5.277, 15.143], [-1.28, 2.641, 15.142], [0.0, 0.018, 15.135], [-5.168, 4.084, 15.152], [-3.87, 1.432, 15.135], [-7.739, 2.826, 15.159], [-6.453, 0.206, 15.154], [-11.629, 4.268, 15.154], [-10.337, 1.625, 15.134], [-9.038, -1.031, 15.136], [-14.202, 3.036, 15.144], [-12.911, 0.398, 15.152], [-16.777, 1.821, 15.135], [-15.49, -0.822, 15.126], [-19.362, 0.626, 15.136], [-18.068, -2.032, 15.14], [-1.936, 0.711, 13.141], [-0.645, 4.572, 13.141], [-20.004, -1.321, 13.141], [-4.517, -0.508, 13.141], [-3.226, 3.353, 13.141], [-7.098, 4.776, 13.141], [-5.808, 2.134, 13.141], [-10.97, -0.305, 13.141], [-9.68, 3.556, 13.141], [-8.389, 0.914, 13.141], [-13.551, -1.524, 13.141], [-12.261, 2.337, 13.141], [-16.132, 3.76, 13.141], [-14.842, 1.118, 13.141], [-18.714, 2.54, 13.141], [-17.423, -0.102, 13.141], [-1.291, 2.642, 11.097], [0.0, 0.0, 11.097], [-19.359, 0.61, 11.097], [-3.872, 1.422, 11.097], [-2.581, 5.284, 11.097], [-6.453, 0.203, 11.097], [-5.162, 4.064, 11.097], [-10.325, 1.626, 11.097], [-9.034, -1.016, 11.097], [-7.744, 2.845, 11.097], [-12.906, 0.406, 11.097], [-11.615, 4.268, 11.097], [-15.487, -0.813, 11.097], [-14.197, 3.048, 11.097], [-18.068, -2.032, 11.097], [-16.778, 1.829, 11.097], [-0.645, 4.572, 9.062], [-20.004, -1.321, 9.062], [-18.714, 2.54, 9.062], [-3.226, 3.353, 9.062], [-1.936, 0.711, 9.062], [-5.808, 2.134, 9.062], [-4.517, -0.508, 9.062], [-9.68, 3.556, 9.062], [-8.389, 0.914, 9.062], [-7.098, 4.776, 9.062], [-12.261, 2.337, 9.062], [-10.97, -0.305, 9.062], [-14.842, 1.118, 9.062], [-13.551, -1.524, 9.062], [-17.423, -0.102, 9.062], [-16.132, 3.76, 9.062], [0.0, 0.0, 7.067], [-19.359, 0.61, 7.067], [-18.068, -2.032, 7.067], [-2.581, 5.284, 7.067], [-1.291, 2.642, 7.067], [-5.162, 4.064, 7.067], [-3.872, 1.422, 7.067], [-9.034, -1.016, 7.067], [-7.744, 2.845, 7.067], [-6.453, 0.203, 7.067], [-11.615, 4.268, 7.067], [-10.325, 1.626, 7.067], [-14.197, 3.048, 7.067], [-12.906, 0.406, 7.067], [-16.778, 1.829, 7.067], [-15.487, -0.813, 7.067]]}}, {"contact_thickness": "6 planes", "contact_strains": [0.0214, -0.0111], "area_A2": 134.28, "weight": 0.5, "values": {"electron_barrier_eV": null, "hole_barrier_eV": null, "work_function_of_slab_underside_eV": 4.302, "vacuum_level_change_on_adding_sheet_eV": 0.527, "rigid_work_of_separation_J_per_m2": 0.755, "spacing_between_outer_planes_A": 2.585}, "largest_force_eV_per_A": 0.03, "structure_from_learned_potential": {"cell_A": [[-0.0, 6.503, 0.0], [-20.65, -3.251, 0.0], [0.0, 0.0, 30.04]], "symbols": ["Hf", "Se", "Se", "Hf", "Se", "Se", "Hf", "Se", "Se", "Hf", "Se", "Se", "Hf", "Se", "Se", "Hf", "Se", "Se", "Hf", "Se", "Se", "Hf", "Se", "Se", "Hf", "Se", "Se", "Hf", "Se", "Se", "Hf", "Se", "Se", "Ag", "Ag", "Ag", "Ag", "Ag", "Ag", "Ag", "Ag", "Ag", "Ag", "Ag", "Ag", "Ag", "Ag", "Ag", "Ag", "Ag", "Ag", "Ag", "Ag", "Ag", "Ag", "Ag", "Ag", "Ag", "Ag", "Ag", "Ag", "Ag", "Ag", "Ag", "Ag", "Ag", "Ag", "Ag", "Ag", "Ag", "Ag", "Ag", "Ag", "Ag", "Ag", "Ag", "Ag", "Ag", "Ag", "Ag", "Ag", "Ag", "Ag", "Ag", "Ag", "Ag", "Ag", "Ag", "Ag", "Ag", "Ag", "Ag", "Ag", "Ag", "Ag", "Ag", "Ag", "Ag", "Ag", "Ag", "Ag", "Ag", "Ag", "Ag", "Ag", "Ag", "Ag", "Ag", "Ag", "Ag", "Ag", "Ag", "Ag", "Ag", "Ag", "Ag", "Ag", "Ag", "Ag", "Ag", "Ag", "Ag", "Ag", "Ag", "Ag", "Ag", "Ag", "Ag", "Ag"], "positions_A": [[-29.964, 3.859, 21.48], [-29.983, 6.026, 23.017], [-28.086, 4.934, 19.872], [-26.228, 3.845, 21.486], [-26.223, 6.009, 23.038], [-24.339, 4.931, 19.917], [-28.092, 7.097, 21.487], [-28.1, 9.266, 23.03], [-26.216, 8.177, 19.886], [-22.466, 3.84, 21.502], [-22.44, 6.021, 23.02], [-20.624, 4.914, 19.836], [-24.351, 7.1, 21.505], [-24.343, 9.27, 23.04], [-22.49, 8.186, 19.887], [-18.704, 3.845, 21.397], [-18.687, 6.006, 22.95], [-16.822, 4.941, 19.802], [-20.586, 7.085, 21.438], [-20.547, 9.255, 22.981], [-18.714, 8.164, 19.812], [-14.934, 3.856, 21.405], [-14.948, 6.02, 22.949], [-13.047, 4.933, 19.804], [-16.818, 7.107, 21.409], [-16.821, 9.277, 22.94], [-14.94, 8.196, 19.798], [-11.194, 3.859, 21.448], [-11.214, 6.024, 22.991], [-9.3, 4.943, 19.882], [-13.064, 7.103, 21.414], [-13.084, 9.266, 22.965], [-11.167, 8.188, 19.851], [-2.575, 5.286, 17.236], [-1.286, 2.65, 17.239], [0.001, 0.017, 17.228], [-5.155, 4.066, 17.238], [-3.868, 1.421, 17.227], [-7.742, 2.84, 17.246], [-6.451, 0.202, 17.255], [-11.619, 4.264, 17.246], [-10.321, 1.624, 17.225], [-9.032, -1.016, 17.221], [-14.198, 3.041, 17.238], [-12.907, 0.4, 17.247], [-16.779, 1.828, 17.24], [-15.489, -0.818, 17.221], [-19.362, 0.621, 17.23], [-18.069, -2.025, 17.235], [-1.936, 0.711, 15.224], [-0.645, 4.572, 15.224], [-20.004, -1.321, 15.224], [-4.517, -0.508, 15.224], [-3.226, 3.353, 15.224], [-7.098, 4.776, 15.224], [-5.808, 2.134, 15.224], [-10.97, -0.305, 15.224], [-9.68, 3.556, 15.224], [-8.389, 0.914, 15.224], [-13.551, -1.524, 15.224], [-12.261, 2.337, 15.224], [-16.132, 3.76, 15.224], [-14.842, 1.118, 15.224], [-18.714, 2.54, 15.224], [-17.423, -0.102, 15.224], [-1.291, 2.642, 13.151], [0.0, 0.0, 13.151], [-19.359, 0.61, 13.151], [-3.872, 1.422, 13.151], [-2.581, 5.284, 13.151], [-6.453, 0.203, 13.151], [-5.162, 4.064, 13.151], [-10.325, 1.626, 13.151], [-9.034, -1.016, 13.151], [-7.744, 2.845, 13.151], [-12.906, 0.406, 13.151], [-11.615, 4.268, 13.151], [-15.487, -0.813, 13.151], [-14.197, 3.048, 13.151], [-18.068, -2.032, 13.151], [-16.778, 1.829, 13.151], [-0.645, 4.572, 11.085], [-20.004, -1.321, 11.085], [-18.714, 2.54, 11.085], [-3.226, 3.353, 11.085], [-1.936, 0.711, 11.085], [-5.808, 2.134, 11.085], [-4.517, -0.508, 11.085], [-9.68, 3.556, 11.085], [-8.389, 0.914, 11.085], [-7.098, 4.776, 11.085], [-12.261, 2.337, 11.085], [-10.97, -0.305, 11.085], [-14.842, 1.118, 11.085], [-13.551, -1.524, 11.085], [-17.423, -0.102, 11.085], [-16.132, 3.76, 11.085], [0.0, 0.0, 9.014], [-19.359, 0.61, 9.014], [-18.068, -2.032, 9.014], [-2.581, 5.284, 9.014], [-1.291, 2.642, 9.014], [-5.162, 4.064, 9.014], [-3.872, 1.422, 9.014], [-9.034, -1.016, 9.014], [-7.744, 2.845, 9.014], [-6.453, 0.203, 9.014], [-11.615, 4.268, 9.014], [-10.325, 1.626, 9.014], [-14.197, 3.048, 9.014], [-12.906, 0.406, 9.014], [-16.778, 1.829, 9.014], [-15.487, -0.813, 9.014], [-20.004, -1.321, 7.0], [-18.714, 2.54, 7.0], [-17.423, -0.102, 7.0], [-1.936, 0.711, 7.0], [-0.645, 4.572, 7.0], [-4.517, -0.508, 7.0], [-3.226, 3.353, 7.0], [-8.389, 0.914, 7.0], [-7.098, 4.776, 7.0], [-5.808, 2.134, 7.0], [-10.97, -0.305, 7.0], [-9.68, 3.556, 7.0], [-13.551, -1.524, 7.0], [-12.261, 2.337, 7.0], [-16.132, 3.76, 7.0], [-14.842, 1.118, 7.0]]}, "structure_after_dft": {"cell_A": [[-0.0, 6.503, 0.0], [-20.65, -3.251, 0.0], [0.0, 0.0, 30.04]], "symbols": ["Hf", "Se", "Se", "Hf", "Se", "Se", "Hf", "Se", "Se", "Hf", "Se", "Se", "Hf", "Se", "Se", "Hf", "Se", "Se", "Hf", "Se", "Se", "Hf", "Se", "Se", "Hf", "Se", "Se", "Hf", "Se", "Se", "Hf", "Se", "Se", "Ag", "Ag", "Ag", "Ag", "Ag", "Ag", "Ag", "Ag", "Ag", "Ag", "Ag", "Ag", "Ag", "Ag", "Ag", "Ag", "Ag", "Ag", "Ag", "Ag", "Ag", "Ag", "Ag", "Ag", "Ag", "Ag", "Ag", "Ag", "Ag", "Ag", "Ag", "Ag", "Ag", "Ag", "Ag", "Ag", "Ag", "Ag", "Ag", "Ag", "Ag", "Ag", "Ag", "Ag", "Ag", "Ag", "Ag", "Ag", "Ag", "Ag", "Ag", "Ag", "Ag", "Ag", "Ag", "Ag", "Ag", "Ag", "Ag", "Ag", "Ag", "Ag", "Ag", "Ag", "Ag", "Ag", "Ag", "Ag", "Ag", "Ag", "Ag", "Ag", "Ag", "Ag", "Ag", "Ag", "Ag", "Ag", "Ag", "Ag", "Ag", "Ag", "Ag", "Ag", "Ag", "Ag", "Ag", "Ag", "Ag", "Ag", "Ag", "Ag", "Ag", "Ag", "Ag", "Ag"], "positions_A": [[-29.96, 3.858, 21.419], [-29.986, 6.029, 22.952], [-28.085, 4.936, 19.812], [-26.22, 3.851, 21.422], [-26.218, 6.008, 22.976], [-24.348, 4.929, 19.84], [-28.088, 7.102, 21.429], [-28.095, 9.27, 22.967], [-26.217, 8.172, 19.826], [-22.476, 3.836, 21.421], [-22.435, 6.016, 22.938], [-20.64, 4.909, 19.744], [-24.352, 7.096, 21.436], [-24.339, 9.266, 22.971], [-22.502, 8.181, 19.807], [-18.712, 3.844, 21.301], [-18.686, 6.004, 22.849], [-16.819, 4.939, 19.702], [-20.593, 7.085, 21.349], [-20.545, 9.255, 22.887], [-18.723, 8.162, 19.717], [-14.932, 3.851, 21.304], [-14.949, 6.021, 22.838], [-13.026, 4.936, 19.715], [-16.823, 7.101, 21.306], [-16.823, 9.274, 22.831], [-14.93, 8.196, 19.697], [-11.18, 3.864, 21.372], [-11.223, 6.028, 22.915], [-9.284, 4.95, 19.816], [-13.052, 7.11, 21.32], [-13.088, 9.27, 22.87], [-11.145, 8.196, 19.777], [-2.566, 5.276, 17.183], [-1.28, 2.641, 17.183], [0.001, 0.02, 17.176], [-5.17, 4.084, 17.194], [-3.87, 1.43, 17.176], [-7.741, 2.826, 17.199], [-6.455, 0.207, 17.196], [-11.63, 4.267, 17.196], [-10.339, 1.624, 17.175], [-9.04, -1.031, 17.175], [-14.203, 3.036, 17.185], [-12.911, 0.398, 17.193], [-16.776, 1.82, 17.175], [-15.491, -0.822, 17.166], [-19.361, 0.627, 17.178], [-18.066, -2.032, 17.181], [-1.936, 0.711, 15.186], [-0.645, 4.572, 15.186], [-20.004, -1.321, 15.186], [-4.517, -0.508, 15.186], [-3.226, 3.353, 15.186], [-7.098, 4.776, 15.186], [-5.808, 2.134, 15.186], [-10.97, -0.305, 15.186], [-9.68, 3.556, 15.186], [-8.389, 0.914, 15.186], [-13.551, -1.524, 15.186], [-12.261, 2.337, 15.186], [-16.132, 3.76, 15.186], [-14.842, 1.118, 15.186], [-18.714, 2.54, 15.186], [-17.423, -0.102, 15.186], [-1.291, 2.642, 13.154], [0.0, 0.0, 13.154], [-19.359, 0.61, 13.154], [-3.872, 1.422, 13.154], [-2.581, 5.284, 13.154], [-6.453, 0.203, 13.154], [-5.162, 4.064, 13.154], [-10.325, 1.626, 13.154], [-9.034, -1.016, 13.154], [-7.744, 2.845, 13.154], [-12.906, 0.406, 13.154], [-11.615, 4.268, 13.154], [-15.487, -0.813, 13.154], [-14.197, 3.048, 13.154], [-18.068, -2.032, 13.154], [-16.778, 1.829, 13.154], [-0.645, 4.572, 11.131], [-20.004, -1.321, 11.131], [-18.714, 2.54, 11.131], [-3.226, 3.353, 11.131], [-1.936, 0.711, 11.131], [-5.808, 2.134, 11.131], [-4.517, -0.508, 11.131], [-9.68, 3.556, 11.131], [-8.389, 0.914, 11.131], [-7.098, 4.776, 11.131], [-12.261, 2.337, 11.131], [-10.97, -0.305, 11.131], [-14.842, 1.118, 11.131], [-13.551, -1.524, 11.131], [-17.423, -0.102, 11.131], [-16.132, 3.76, 11.131], [0.0, 0.0, 9.109], [-19.359, 0.61, 9.109], [-18.068, -2.032, 9.109], [-2.581, 5.284, 9.109], [-1.291, 2.642, 9.109], [-5.162, 4.064, 9.109], [-3.872, 1.422, 9.109], [-9.034, -1.016, 9.109], [-7.744, 2.845, 9.109], [-6.453, 0.203, 9.109], [-11.615, 4.268, 9.109], [-10.325, 1.626, 9.109], [-14.197, 3.048, 9.109], [-12.906, 0.406, 9.109], [-16.778, 1.829, 9.109], [-15.487, -0.813, 9.109], [-20.004, -1.321, 7.117], [-18.714, 2.54, 7.117], [-17.423, -0.102, 7.117], [-1.936, 0.711, 7.117], [-0.645, 4.572, 7.117], [-4.517, -0.508, 7.117], [-3.226, 3.353, 7.117], [-8.389, 0.914, 7.117], [-7.098, 4.776, 7.117], [-5.808, 2.134, 7.117], [-10.97, -0.305, 7.117], [-9.68, 3.556, 7.117], [-13.551, -1.524, 7.117], [-12.261, 2.337, 7.117], [-16.132, 3.76, 7.117], [-14.842, 1.118, 7.117]]}}], "notes_on_the_results": {"why_null": "Values of electron_barrier_eV and hole_barrier_eV that aren't known to be sound are left out.", "notes": ["some of the sheet's atoms lie about a bond's length from the contact's, so mixed states may lie in its gap"]}, "run_times": ["starting structure from the learned potential PET-MAD, 2 runs (113 to 129 atoms): 61 to 62 s each on 16 vCPUs (Intel Xeon).", "r²SCAN+rVV10 relaxation in our DFT code, 2 runs (113 to 129 atoms): 431 to 524 s each on 60 vCPUs (AMD EPYC).", "r²SCAN+rVV10 single point in our DFT code, 2 runs (113 to 129 atoms): 205 to 566 s each on 60 vCPUs (AMD EPYC).", "r²SCAN+rVV10 single points on the whole and its two parts in our DFT code, 2 runs (113 to 129 atoms): 292 to 303 s each on 60 vCPUs (AMD EPYC).", "single point in r²SCAN+rVV10, in our DFT code, 2 runs (80 to 96 atoms): 156 to 328 s each on 16 vCPUs (AMD EPYC, Intel Xeon)."]}